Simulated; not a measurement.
{"formula": "Sm2CdGe2", "space_group": "P4/mbm", "property": "plasma frequency and Fermi velocity", "method": {"name": "r²SCAN", "program": "Our DFT code and BoltzTraP2 26.3.1", "known_error": "In our tests on 28 metals, its plasma frequencies missed the measured ones by 13% in the median and were mostly too high, most of all in the magnets Fe and FeSn, at 1.7 and 2.6 times the measured."}, "notes": ["BoltzTraP2 interpolated the bands from 100 irreducible k-points. The sums over the Fermi surface are at 300 K, without spin–orbit coupling. The plasma frequency is Drude's, unscreened. All electrons are taken to have one mean free path λ, which isn't calculated. Correlations that make electrons heavier are left out.", "The remaining notes are on the crystal's structure and ground state.", "Sm is calculated as trivalent, with its 4f electrons held in the core, so their moment and levels are left out. Its PAW file is pslibrary's, regenerated with an added f projector that was set by agreement with VASP."], "values": {"plasma_frequency_eV": 2.79, "rms_fermi_velocity_1e5_m_per_s": 4.68, "resistivity_times_mean_free_path_1e-16_ohm_m2": 31.5, "lowest_plasma_frequency_eV": 2.49, "highest_plasma_frequency_eV": 3.31, "resistivity_times_mean_free_path_along_best_axis_1e-16_ohm_m2": 20.9, "resistivity_times_mean_free_path_along_worst_axis_1e-16_ohm_m2": 42.1}, "structure": {"cell": {"a": 7.404, "c": 4.279}, "sites": [["Sm", "4g", 0.1794, 0.6794, 0], ["Cd", "2b", 0, 0, 0.5], ["Ge", "4h", 0.3804, 0.8804, 0.5]], "relaxed_in": "r²SCAN", "starting_structure": "a calculated one from the Materials Project"}, "ground_state": {"method": "r²SCAN", "program": "our DFT code", "energy_above_hull_meV_per_atom": 0, "magnetic_order_without_4f_moments": "none"}, "notes_on_the_results": {"notes": ["The plasma frequency is 2.49 eV in the ab plane and 3.31 along c, with a root mean square of 2.79. On their own k-mesh, these sums have 0.32 states per eV and atom at the Fermi level.", "The resistivity times λ is 42.1 × 10⁻¹⁶ Ω m² in the ab plane and 20.9 along c, with a harmonic mean of 31.5."]}, "run_times": {"this_property": ["Our DFT code, r²SCAN single point with band energies (10 atoms, 180 k-points, bands at 42 k-points): 19 s on 4 vCPUs (AMD EPYC).", "Our DFT code, r²SCAN single point with band energies, 2 runs (10 atoms, 180 k-points): 10 s (bands at 100 k-points) and 17 s (bands at 320 k-points) on 16 vCPUs (AMD EPYC).", "BoltzTraP2, band interpolation and Boltzmann transport, 2 runs (10 atoms, 7 bands): 4 s (42 irreducible k-points) and 4 s (100 irreducible k-points) on 4 vCPUs (AMD EPYC).", "Together these used 9.0 vCPU-minutes."]}}